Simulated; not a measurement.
{"formula": "Sc2Mg2Ti", "space_group": "I4/mmm", "property": "magnetic ordering temperature, exchange couplings and magnons", "method": {"name": "r²SCAN linear response, with a classical Monte Carlo", "program": "The DFT code and UppASD 6.0.2"}, "notes": ["The spins are turned slightly, with all the electrons free to relax, and the energy is mapped on E = −Σ J e·e over pairs of unit vectors, so a positive J favours parallel spins.", "The Curie–Weiss temperature is much rougher than an ordering temperature, and can have the wrong sign where couplings compete.", "A coupling's neighbours are the number of such pairs that an atom of its first site has, on average."], "caution": "Some of these results are doubtful; see the notes after them.", "values": {"neel_temperature_K": 319, "mean_field_temperature_K": 799, "curie_weiss_temperature_K": -890, "model_keeps_the_order": true, "magnon_bandwidth_meV": 380, "fastest_magnon_speed_km_per_s": 120, "mean_spins_with_what_they_induce_μB": {"Ti": 1.21}, "chief_couplings": [{"pair": "Ti–Ti", "distance_Å": 3.22, "neighbours": 4, "spins": "opposed", "J_meV": -55.0}, {"pair": "Ti–Ti", "distance_Å": 4.56, "neighbours": 4, "spins": "parallel", "J_meV": -6.8}, {"pair": "Ti–Ti", "distance_Å": 6.45, "neighbours": 4, "spins": "parallel", "J_meV": 5.1}, {"pair": "Ti–Ti", "distance_Å": 13.53, "neighbours": 16, "spins": "half opposed", "J_meV": -0.38}]}, "structure": {"cell": {"a": 3.224, "c": 21.493}, "sites": [["Sc", "4e", 0, 0, 0.407], ["Mg", "4e", 0, 0, 0.2008], ["Ti", "2a", 0, 0, 0]], "relaxed_in": "r²SCAN", "starting_structure": "a calculated one from the Alexandria database"}, "ground_state": {"method": "r²SCAN", "program": "dft", "energy_above_hull_meV_per_atom": 14, "magnetic_order": "antiferromagnetic"}, "notes_on_the_results": {"notes": ["The state that began with all its spins parallel has lost its moments, and lies 107 meV per spin above this order in r²SCAN, which is far less than parallel spins do in the model. So its spins don't follow the model, and none of these values can be relied on.", "In this calculation it is a metal.", "All of one atom's couplings add up to: Ti +205 meV. In such a sum each counts as positive where it favours this order. The model fades them out between 12 and 24 Å, and each sum is of the faded ones, though the chief couplings are given whole. In the model, parallel spins lie 218 meV per spin above this order, with the structure held.", "In the model this order is stable against every small turn, so no spiral, canting or other order lies lower. But the DFT code, with all the couplings that its k-mesh gives and none faded out, warned that the order is unstable. So it is doubtful that the order holds, though the model keeps it.", "In one direction its order has next to no stiffness, since its layers or chains are hardly coupled or since couplings cancel, and a lone layer or chain of such spins never quite orders. So the Monte Carlo's figure is only an estimate: the temperature at which the order spreads across the finite sample that was simulated, or across one of its layers. Whether and where the real crystal orders would depend on its anisotropy and on quantum fluctuations, which are left out.", "The magnons are from linear spin-wave theory without anisotropy. The long waves' speed in the slowest direction couldn't be settled. The higher magnons would be broadened by the electrons' spin flips.", "The response is on a k-mesh of 432 points, with a smearing of 0.1 eV.", "A metal's distant couplings converge slowly. In our test on 142 metals of up to 16 atoms, by the force theorem, a k-mesh 1.5 times as fine, with the couplings faded out by 36 Å, changed the mean-field temperature by a median 1%. It changed those stiffnesses and magnon speeds that we would give as values by a median 3%, and one in ten by over 14%, and it reversed the order's stability against small turns in 9 of the metals.", "The remaining notes are on the crystal's structure and ground state.", "Only some starts reach its moments, and DFT often gives such a metal moments that the real one lacks, so this one's may not be real."]}, "run_times": {"this_property": ["r²SCAN single point (10 atoms, 72 k-points, spin-polarised, light settings): 12 s on 4 vCPUs (AMD EPYC).", "r²SCAN single point with exchange couplings (10 atoms, 432 k-points, spin-polarised): 5.1 min on 8 vCPUs (Intel Xeon).", "UppASD, classical Heisenberg Monte Carlo temperature scan with the model's ground state and spin waves (2 spins and 530 couplings per cell, supercells of some thousands of spins): 12 min on 2 vCPUs (AMD EPYC).", "Together these used 66 vCPU-minutes."]}}